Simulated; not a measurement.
{"formula": "BaSb2O6", "space_group": "P-31m", "property": "point defect", "of": {"defect": "Tb on Ba's site"}, "method": {"name": "HSE06 supercell at one k-point, with the atoms held where r²SCAN left them after a search in PBEsol, and corrected for its size, with the 4f electrons of Tb held in the core, as many as Tb³⁺ has", "program": "VASP 6.6.1, with our DFT code for the band gap and the permittivities, and pydefect 0.10.1 for the correction", "known_error": "This sort of defect wasn't checked systematically, but donors' levels deeper than 0.1 eV were 0.3 eV from measured ones on average, and anion vacancies' 0.5 eV; any level at which the 4f shell of Tb gains or loses an electron is missing, and so is any charge that needs one."}, "notes": ["Charges from +1 to −1 were calculated, in a supercell of 72 atoms whose images lie 10.6 Å apart. There, at one mean-value k-point, away from Γ, VASP relaxed ten defect structures with PBEsol, and then, with r²SCAN, the best at each charge that the defect held. A relaxation stops, often at its first step in the second functional, once it is predicted to gain under 4 meV more in the first or 8 meV in the second, and that gain is counted. One that runs out of steps may have up to 50 meV left. The size correction (after Kumagai and Oba) uses a static permittivity of 7.7 to 10.1 by axis.", "VASP then ran HSE06 on three of the defect's structures and on the perfect cell, with the atoms held. Those are the states that were stable in r²SCAN or might become so, and the hybrid hasn't tested any other charge. The valence-band top is the perfect cell's highest level, moved by r²SCAN's step from its k-point to the true top, and the gap of 4.8 eV is HSE06's by our DFT code. These values leave out spin–orbit coupling, which hardly changes the ground state's gap.", "This Tb has its usual valence at a charge of +1, so at −1 the last electrons may be trapped on the host's atoms beside it. Only the nearest neighbours are listed, so longer bonds may be left out.", "The remaining notes are on the crystal's structure and ground state.", "The gap in r²SCAN is typically 20 to 30% too narrow, by our tests."], "caution": "Some of these results are doubtful; see the notes after them.", "values": {"host_band_gap_eV": 4.83, "stable_charges": null, "transition_levels": [{"charges": "+1/-1", "above_valence_band_eV": null, "below_conduction_band_eV": null}]}, "structure": {"cell": {"a": 5.323, "c": 5.808}, "sites": [["Ba", "1a", 0, 0, 0], ["Sb", "2d", "1/3", "2/3", 0.5], ["O", "6k", 0.3851, 0, 0.6928]], "relaxed_in": "r²SCAN", "starting_structure": "a measured one from the Crystallography Open Database"}, "ground_state": {"method": "r²SCAN", "program": "our DFT code", "energy_above_hull_meV_per_atom": 0, "magnetic_order": "none"}, "notes_on_the_results": {"notes": ["As the Fermi level rises through the gap, the defect's charge seems to go from +1 to −1. (+1/−1) isn't settled: at a charge of 0, the study in r²SCAN, with self-interaction taken out, traps its electron, and the hybrid binds it less than that study does, and by under 0.6 eV if at all, on a structure from that study. Whatever that state's energy, the charges +1 and −1 cross 4.61 eV above the valence-band top and 0.22 eV below the conduction-band bottom, so the donor level is at least that deep. The charge of −1 may not be stable at all, since the state at a charge of 0 may lie lower.", "Counting from the valence-band top, the study from r²SCAN's energies, in the same gap, has (+1/0) at 4.33 eV. That study's energy at a charge of 0 isn't plain r²SCAN's, whose self-interaction tends to spread a carrier. The trapped electron's energy is taken from its orbital, as calculated in the same structure without that carrier. Not all of that study's levels are settled.", "At a charge of +1, it has 6 O at 2.47 to 2.57 Å, where Ba had 6 O at 2.72 Å. At a charge of −1, it has 4 O at 2.19 to 2.36 Å, where Ba had 6 O at 2.72 Å (of which 3 O are now 3.13 to 3.20 Å away), and lies 0.8 Å off the site, and one O atom has moved 1.0 Å towards the defect's site.", "With self-interaction taken out, the study in r²SCAN traps an electron 0.50 eV from the conduction-band bottom, at a charge of 0. Methods can differ by half an eV or more on such a carrier, even on one structure.", "The 4f electrons of Tb are held in the core, so any band edge, level or trapping that they would bring is left out. At a charge of −1 the extra electrons spread widely from each of the search's usual starting structures that settled in PBEsol, whose conduction band lies too low. So three distorted starting structures were relaxed again at a k-point where that band lies 0.69 eV higher. The lowest structure that kept those electrons localised was relaxed in r²SCAN at the usual k-point, and kept them there too.", "These further numbers aren't settled. A state at a charge of 0 isn't counted, since a carrier is bound less than in r²SCAN with its self-interaction taken out. If it is counted, then by HSE06's own states, at +1, 0 and −1, (+1/0) lies 0.16 eV inside the conduction band.", "No starting structure put a second electron into the first one's distortion, so a state with two may lie lower than any here, which would deepen its level or add one.", "HSE06 often makes so wide a gap too narrow, by a few tenths of an eV or, in the widest, by over 2 eV, so levels may lie further from one edge or both than is given, and one just inside the true gap may be missed.", "The remaining notes are on the crystal's structure and ground state.", "Learned potentials relaxed some other structures of this formula and put them higher, and DFT didn't calculate them, so one may still be lower."]}, "run_times": {"this_property": ["Our DFT code, r²SCAN single point (9 atoms, 81 k-points): 6 s on 4 vCPUs (AMD EPYC).", "Our DFT code, HSE06 single point with band energies (9 atoms, 4×4×4 k-mesh, bands at 2 k-points): 26 s on 16 vCPUs (AMD EPYC).", "Our DFT code, r²SCAN single point with band energies (9 atoms, 180 k-points, bands at 4 k-points): 10 s on 4 vCPUs (AMD EPYC).", "Our DFT code, r²SCAN DFPT Γ-point phonons, permittivity and Born charges with their ground state (9 atoms, 81 k-points, further k-points of its own for the field's response): 18 s on 16 vCPUs (AMD EPYC).", "pydefect, finite-size charge corrections, 15 runs: 2 to 4 s each on 4 vCPUs (AMD EPYC), summing to 46 s.", "Its runs, timed or not, include those on the perfect crystal, and the semilocal search for the defect's structures."]}}